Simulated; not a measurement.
{"formula": "Ti3Te2Se2", "space_group": "C2/m", "property": "relaxed structure and formation energy", "method": {"name": "r²SCAN", "program": "dft", "known_error": "On compounds other than oxides and halides in our tests, it missed measured formation enthalpies by 0.06 eV per atom and volumes by 1.6% on average. Its competing phases and elements may have used any of our builds. Put on one zero, their energies agreed within 0.13 meV per atom in nine of ten, but about one magnetic run in fifty ended in another state."}, "notes": ["A learned potential took the relaxation's first steps, and DFT finished it. No distortion of lower symmetry was looked for, except any that an order of spins or orbitals brings, so the crystal may be unstable against one.", "The values with spin–orbit coupling rest on a further run, with no atom moved and the spins started along c. All the others leave it out.", "The hull is built from a list of measured and predicted phases of these elements, in the same method. Most of those were relaxed by a learned potential and then loosely by DFT, which in a few left the potential's cell as it was.", "In our tests the cohesive energies of 22 transition metals missed by 0.4 eV per atom on average, and a compound carries its elements' errors in proportion.", "The states at the Fermi level are averaged over about 0.1 eV.", "A label such as Ti1 counts that element's sites, in the structure's order.", "Without a U, r²SCAN can turn an insulating sulfide or selenide with moments into a metal, as r²SCAN did GaV₄S₈ in our tests, though most such metals had no gap in HSE06 either."], "caution": "Some of these results are doubtful; see the notes after them.", "structure": {"cell": {"a": 12.697, "b": 3.715, "c": 6.725, "beta": 99.43}, "sites": [["Ti", "2a", 0, 0, 0], ["Ti", "4i", 0.2501, 0, 0.8069], ["Te", "4i", 0.1324, 0, 0.3759], ["Se", "4i", 0.3845, 0, 0.139]], "relaxed_in": "r²SCAN", "before_relaxation": {"source": "a calculated one from the Alexandria database", "space_group": "C2/m", "cell": {"a": 12.488, "b": 3.652, "c": 6.773, "beta": 100.42}, "sites": [["Ti", "2a", 0, 0, 0], ["Ti", "4i", 0.2517, 0, 0.8161], ["Te", "4i", 0.1333, 0, 0.377], ["Se", "4i", 0.3893, 0, 0.1513]]}}, "values": {"formation_energy_eV_per_atom": -1.054, "energy_above_hull_meV_per_atom": 64, "cohesive_energy_eV_per_atom": 4.43, "band_gap_eV": 0.0, "states_at_fermi_level_per_eV_per_atom": 0.43, "unenhanced_sommerfeld_coefficient_mJ_per_K2_per_mol_of_atoms": 1.02, "density_g_per_cm3": 5.91, "volume_Å3_per_atom": 22.35, "magnetic_order": "ferrimagnetic", "kind_of_order_is_decided_in_this_method": true, "net_moment_μB_per_formula_unit": 0.49, "formation_energy_with_spin_orbit_eV_per_atom": -1.05, "band_gap_with_spin_orbit_eV": 0.0, "states_at_fermi_level_with_spin_orbit_per_eV_per_atom": 0.43, "dimensions_of_bonding": 3, "is_polar": false, "nearest_neighbours_Å": {"Ti–Se": 2.58, "Ti–Te": 2.79}, "neighbours": {"Ti1": "4 Se at 2.63 Å and 2 Te at 2.80 Å [TiSe₄Te₂ octahedron]", "Ti2": "3 Se (1 at 2.58 and 2 at 2.59 Å), 3 Te (2 at 2.79 and 1 at 3.04 Å) and 2 Ti at 3.19 Å [TiSe₃Te₃ octahedron, angles 78 to 104°]", "Te": "4 Ti (2 at 2.79, 1 at 2.80 and 1 at 3.04 Å)", "Se": "5 Ti (1 at 2.58, 2 at 2.59 and 2 at 2.63 Å)"}, "lowest_mixture_of_other_formulas": [{"formula": "Ti3Se4", "space_group": "P6_3/m", "share_of_atoms": 0.5, "formation_energy_eV_per_atom": -1.366, "structure_is_from": "the Materials Project"}, {"formula": "Ti3Te4", "space_group": "C2/m", "share_of_atoms": 0.5, "formation_energy_eV_per_atom": -0.864, "structure_is_from": "the Materials Project"}], "energy_above_that_mixture_meV_per_atom": 61}, "notes_on_the_results": {"notes": ["Through its 2 Te and 4 Se, Ti1 shares edges with 8 Ti, and corners with 6 Ti (Ti–Se/Te–Ti 167 to 173°). Through its 3 Te and 3 Se, Ti2 shares edges with 9 Ti, and corners with 3 Ti (Ti–Se/Te–Ti 167 to 173°).", "The formation energy is relative to ω-Ti (lower in r²SCAN than its usual form), trigonal Te and trigonal Se.", "The crystal lies 64 meV per atom above another structure of this formula, one from the Materials Project in space group C2/m too but with its atoms arranged differently. That structure has a formation energy of −1.118 eV per atom and 22.8 Å³ per atom, and is listed with 7 atoms in its primitive cell. On its own mesh of k-points, that structure's gap is zero in r²SCAN (a full calculation may find another magnetic order, and a gap that differs by about 1 eV).", "Only some starts reach its moments, and DFT often gives such a metal moments that the real one lacks, so this one's may not be real."]}, "run_times": {"relaxation_and_ground_state": ["The learned potential PET-MAD, first guess at the structure, which DFT may not use (7 atoms): 12 s on 4 vCPUs (AMD EPYC).", "r²SCAN single point, 2 runs (7 atoms, spin-polarised): 25 s (72 k-points) and 58 s (60 k-points) on 4 vCPUs.", "r²SCAN single point, 4 runs (7 atoms, spin-polarised, light settings): from 21 s (360 k-points) to 2.9 min (324 k-points) on 16 vCPUs, summing to 4.4 min.", "r²SCAN relaxation, 2 runs (7 atoms, 270 k-points, spin-polarised, 8 steps): 4.2 to 4.9 min each on 16 vCPUs (Intel Xeon).", "r²SCAN single point, 2 runs (7 atoms, light settings): 10 s (324 k-points) and 28 s (384 k-points) on 4 vCPUs (Intel Xeon).", "r²SCAN single point, 21 runs: from 11 s (7 atoms, 324 k-points, spin-polarised, light settings) to 69 s (14 atoms, 162 k-points, spin-polarised, light settings) on 16 vCPUs, summing to 9.7 min.", "r²SCAN relaxation, 3 runs (6 steps): from 15 s (7 atoms, 270 k-points) to 32 s (7 atoms, 270 k-points, spin-polarised) on 16 vCPUs, summing to 65 s.", "r²SCAN single point with band energies (7 atoms, 640 k-points, bands at 424 k-points, spin-polarised): 43 s on 16 vCPUs (Intel Xeon).", "r²SCAN single point with density of states (7 atoms, 128 k-points, 1,024-point k-mesh for the density of states, spin-polarised): 21 s on 16 vCPUs (Intel Xeon).", "r²SCAN+SOC single point with density of states (7 atoms, 128 k-points, 1,024-point k-mesh for the density of states): 67 s on 16 vCPUs (Intel Xeon).", "Together these used 7.2 vCPU-hours."]}}